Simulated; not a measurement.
{"film": "TiN", "face": "TiN(100)", "precursor": "TiCpCl3", "co_reactants": ["H2", "NH3"], "abbreviations": {"CpH": "cyclopentadiene, C5H6", "Cp": "cyclopentadienyl, C5H5"}, "about": "A calculated cycle of thermal atomic layer deposition (ALD), in growth on one face of the film itself, so it says nothing of nucleation on another material. Its values are calculated, and use a measurement only where they say so. The precursor and the process may never have been tried, and volatility wasn't calculated. * marks an adsorbed species, (g) a gas and (s) a solid. Formulas show which atoms are joined, and no multiple bonds.", "caveat": "In rev-vdW-DF2's tests of this slab with Cl, CO and an adatom, a finer k-mesh than the energies' moved an energy of adsorption by up to 0.03 eV (1.4%), a wider cell (where the site was the same) by 0.010 eV (0.5%), and more held layers by 0.12 eV (6.2%), where the percentages are of those energies' mean size. Its low work function can bring the program's warning of density in the vacuum, but 7.5 Å more vacuum moved the energies of NH₃, NH₂ and Br by under 0.001 eV (0.1% of their binding). Vibrations are taken on a rigid slab, so by the reduced mass the stretch of a bond to one of its N, other than H's, can be a quarter or more too low.", "series": ["Thermal ALD on TiN(100) with H2 and then NH3, in which the metal's precursor changes", "Thermal ALD on TiN(100) from TiCpCl3, in which the co-reactant changes", "Thermal ALD from TiCpCl3 and H2 and then NH3, in which the film or its face changes"], "conditions": "TiCpCl3 at 10 Pa for 2 s, then H2 at 100 Pa for 10 s, then NH3 at 100 Pa for 10 s, each followed by 5 s in vacuum.", "method": {"slab": "The slab was cut from the crystal at rev-vdW-DF2's lattice (a = 4.230 Å), and is 6.4 Å thick, with its lowest 50% of atoms held and N and Ti outermost. In rev-vdW-DF2 it had the lowest surface energy of 6 endings with the film's own formula, of 6 low-index faces that aren't polar, each in its smallest cell.", "dft": "Plane-wave PAW DFT in our DFT code. Each adsorbed fragment and each step was calculated alone on a slab about 11 to 14 Å wide. Learned potentials proposed poses and paths, and rev-vdW-DF2 gave the structures and the adsorbates' harmonic vibrations. r²SCAN+rVV10, optB88-vdW and RPBE are single points on those. optB88-vdW is close kin to rev-vdW-DF2, so their agreement shows little. RPBE has no dispersion, and can leave a molecule unbound on those structures, which acts as a false barrier to its landing, so its kinetics means little for bulky precursors.", "network": "The steps were listed by rule: the loss of each ligand, the scissions of small fragments, chosen transfers of H and of ligands, and the ways to volatile products. A step outside that list may be faster. A metal complex or silane that any of our cycles doses is taken only in the pose in which it lands, even where a step makes it on the face. Some have a form that is lower by 0.2 to about 2 eV, so such a step can be far too slow. A larger ligand breaks down only by the one or two routes that a rough search with the learned potential PET-MAD found easiest, and takes H in one order. That choice matters: for one Ru precursor, adding other cycles' carbon fragments cut the growth 7 to 600 times, and the precursor's own deposition thousands of times. On a nitride the metal can also take one NH3, or a fragment of it, which may have fewer H as ligands leave. It keeps that while its other ligands leave in one assumed order. The metal and its N then join a nitride as at a kink, bare or with one adsorbed O, or in the further run with one halogen, and nitrides can grow in every run. No N bridges two adsorbed metal atoms, and the slab's own N can be bonded to, but leaves only by way of the solid. An amine or a hydrazine gives the metal N only by breaking on the face. For crowding, species with only N, H and the metal count as a co-reactant's, whichever reactant brought their N.", "rates": "Harmonic transition-state theory, on the adsorbates' own modes less a saddle's lowest, with those under 50 cm⁻¹ raised to that, and ideal gases with their full entropy. There's no tunnelling, and equivalent paths count once. Diffusion and a molecule's landing in its adsorbed state are assumed to have no barrier. An atom joins or leaves a solid, with no barrier, as a bare adatom. On a flat face a lone one usually lies well above the solid, so the last ligand may leave more easily at a real step or island. A metal atom can also do so with one of the face's O, as at a kink, and in a further run with one halogen. Either can give etching, which may or may not be real. Where DFT's layers of a compound film's own elements, or of Al or Zn, gather into islands, atoms also pass straight between those and the solids, which can speed etching as well as growth, though a step's values are a lone adatom's. Other atoms first have to leave theirs.", "simulation": "Our own mean-field rate equations, with 15 sites a nm² and nothing fitted to measurements, ran from the clean face for up to 100 cycles. Residues can go on building up for thousands, so even a growth that isn't marked as still changing may later fall, or stop. By-products never return, one with a metal, Si or B but no C or H leaves no faster than its vapour pressure in that functional allows (where it isn't also a reactant, and the calculated solids and 100 Pa of O2 can make it up; RPBE's is often many powers of ten above the others', and can give false etching), and the face keeps its structure. In a cycle, residues stay on top and block the face, and a solid that their chemical potentials favour is only noted. The precursor was also run by itself, on the steps that all its cycles on this face share, and once more with its metal's carbides, nitrides, oxides and phosphides free to grow and one atomic layer of the film within reach. Any carbon of its own can also become graphite, with no barrier, in a third such run, and in no other. In those three its own O, and its N except on a nitride, are crowded as its other fragments are. No other solid has a surface of its own, so the model can miss the growth of an oxide that ends a real window. The cycles ended sooner only where they repeated exactly, or were very slow to integrate. Any others are marked as still changing if their deposit varied by over 5% plus 0.005 atoms a nm² in the last 30, unless they swing. A swing's mean can depend on the time steps. The metal and each calculated compound of the film's two elements can grow, with no barrier to nucleation or to mixing, though a bare metal atom reaches a compound only through its pure solid, and one atomic layer of the earlier film can react in each cycle, or in the whole of a reactant's run by itself. Many windows rest on that depth. Bare foreign adatoms that are under 1e-20 a site name no solid, unless the face also holds islands of them, or bare carbon chains.", "crowding": "A fragment's binding weakens as in DFT's layers of it, or of one with the same two or more atoms other than H, and steeply beyond the densest, which a small cell can make too sharp for a large ligand. Any other, and NH3, is raised by the layer's spreading pressure times its van der Waals footprint, and if it's volatile by at most its binding. Any attraction in DFT's layers is left out, unless single atoms gather into islands. A gas with a calculated vapour pressure counts as volatile above 1e-4 Pa, a sharp switch that can itself start or stop the growth. Only this cycle's own layers lend their curves, so another cycle on this face may crowd the same fragment differently. A molecule that may lie on top of the layer takes almost no room, so one that evaporates slowly can pile up past a layer. A metal complex's saddle is raised as its reactants are, and any other by the mean of its two sides. There are no hydrogen bonds between unlike species, so NH3 and H2O are hindered too much. In 5678 of our rev-vdW-DF2 calculations of a fragment or a saddle in a layer of another, made after this rule was chosen, the mean rise was 0.52 eV, and 0.80 eV by this rule, whose mean error was 0.50 eV (77% of the rises' mean size). 40% of those layers were of O, CO, Cl or F, and 75% on pure metals. A full layer can jam, since a step's products need their whole size in it, which can give a false lack of growth. Growth can be very sensitive to those sizes: making one residue 7% smaller cut one cycle's a hundredfold, and giving fragments that differ only in H their own sizes, in place of one, moved some onsets by over 200 K, in several functionals alike. The model also assumes that H crowds only H, that bare metal atoms crowd only each other, that a co-reactant's own O, N, halogen, Si, B, Al or Zn species crowd only each other (but for O beside a halide or oxide precursor), and that all the rest crowd each other. In DFT's layers those groups do crowd each other. The assumption stands in for a real layer's defects and for reactions on top of it, so the groups' amounts can add up to more than a real face holds. One further run has a single group. Where a layer was calculated in two cells, and its lone fragment binds more strongly in the wider one than in the narrower, that gain is left out, as is any smaller repulsion."}, "checks_against_measurements": ["This model missed our pass mark against published processes (70% of each outcome right, and temperatures within 50 K, better than guessing their median and 75% in order). So did an earlier version, whose cases guided its changes. It ran at its own doses, on flat faces, and is fitted to no case, but wasn't built blind to any. Growth counted, self-limited or not, at any temperature that the paper tried, unless one foreign solid stayed favoured. The figures are rev-vdW-DF2's. Its new cases are too few for a pass. Of 6 processes that grew the metal, it grew it in 3, but all of those are just old cases with one more dose. In 6 that grew an oxide or a nitride, it grew no metal, but nothing else either. For 7 precursors, its temperatures of decomposition were a mean 219 K from the published ones (42% of the absolute temperature; +162 K with its sign), or 120 K (23%; +40 K) if their carbon can become graphite, against 85 K for guessing their median. Many of the published ones are only upper bounds, and one is disputed. On the old cases, which are no test of the changes, it grew the metal in 19 of the 24 that did (RPBE in 4, and rev-vdW-DF2 in 2 if every adsorbate crowds every other), and wrongly in 3 of the 11 that didn't. It was off by 78 K (16%; +58 K) in 18 lowest reported temperatures of growth, against 47 K for guessing, and by 267 K (50%; +255 K) in 8 of decomposition, or 126 K (24%; +37 K) with graphite, against 86 K. Temperatures outside 50 to 650 °C count as those ends, and without graphite 9 of the 15 precursors didn't decompose below 650 °C. Most of the processes that grew the metal burn the ligands of Ru, Rh or Ir, and none confirms the model's growth from a chloride, or of a silicide or an aluminide.", "The model also missed our pass mark on published processes for Co, Cu, Ni, Pt, W and four nitrides, with no silicide or aluminide among them. They were listed beforehand, but the model was then changed after runs on closely related cycles, and a few weren't calculated. In rev-vdW-DF2 it grew the metal in 13 of 15 that did (7 if every adsorbate crowds every other, and 4 in RPBE), though two of those were only a Cu precursor's own decomposition. The count stayed at 13 until more of nitrogen's steps were added, which made it 14, but that came after these results had been seen, so the gain is no test. It grew the metal in just 2 of 12 more that had been set aside as poorer tests. It grew a conducting nitride in 2 of 10 that did, and only from 450 °C. Of 28 that gave an oxide, another nitride or nothing, it wrongly grew the conductor in 11 (4 with that crowding), and nothing in 14. With O₂ or O₃ as the only co-reactant, all 12 processes of Co, Cu, Ni and W really gave oxides, but it gave the metal in 7. It was off by a mean 122 K (23% of the absolute temperature; +89 K with its sign) in 11 lowest reported temperatures of growth, most of all on the nitrides, against 79 K for guessing their median. In 11 temperatures of decomposition, many only bounds and none on Cu or Ni, it was off by 264 K (51%; +264 K), or 135 K (26%; +84 K) with graphite, against 66 K. Those figures count as 650 °C the 2 that didn't grow below that, and the 7 that didn't decompose (1 with graphite).", "Against the tabulated enthalpies of 26 whole reactions of 12 precursors (halides, carbonyls and RuO₄), for each molecule of precursor, the mean absolute error was 1.57 eV (47% of the mean size) in rev-vdW-DF2, 1.59 (47%) in r²SCAN+rVV10, 1.94 (57%) in optB88-vdW and 1.76 (52%) in RPBE. Every one was too far uphill in every method, so the methods' spread doesn't show this error. VASP repeated three of them in all but RPBE, and was a further 0.05 to 0.36 eV uphill (2% to 13% of the error). In rev-vdW-DF2, 93 differences between them of over 0.3 eV (5.1 on average) were 15% off, and 95% had the right sign. So rev-vdW-DF2 missed our pass mark (0.5 eV and 15%). For 3 that burn two precursors' ligands, the mean absolute error was 5.53 eV (8.9% of the mean size) in rev-vdW-DF2, 4.46 (7.1%) in r²SCAN+rVV10, 5.67 (9.1%) in optB88-vdW and 4.88 (7.8%) in RPBE. So rev-vdW-DF2 missed our pass mark (the same).", "Against 15 barriers of small molecules on Ru, Rh, Ir and NiAl, derived from measurements (three are those of functionals that match molecular beams, one of them RPBE), the mean absolute error was 0.41 eV (46% of the mean size) in rev-vdW-DF2, 0.50 (55%) in r²SCAN+rVV10, 0.35 (39%) in optB88-vdW and 0.16 (18%) in RPBE. On average rev-vdW-DF2 put the 7 from the gas 0.56 eV (77%) too low, the 5 splittings on the surface 0.29 eV (31%) too low and the 3 recombinations 0.28 eV (22%) too high. In rev-vdW-DF2, 29 differences between them of over 0.2 eV (0.87 on average) were 58% off, and 86% had the right sign. So rev-vdW-DF2 missed our pass mark (0.2 eV and 25%, with differences under 50% off and 85% right in sign). RPBE met it. Trends between faces are barely tested. No measured case had a halogen, a precursor or a large ligand, or was on Mo or a silicide.", "Against 9 binding energies of H, O and small molecules on Ru, Rh and Ir, derived from measurements, the mean absolute error was 0.33 eV (29% of the mean size) in rev-vdW-DF2, 0.49 (43%) in r²SCAN+rVV10, 0.33 (29%) in optB88-vdW and 0.29 (25%) in RPBE. In rev-vdW-DF2, all of them were too strong. RPBE's error is mostly that of NH₃ and two alkanes, which it binds too weakly or not at all. In rev-vdW-DF2, 7 differences between them of over 0.2 eV (0.61 on average) were 25% off, and 100% had the right sign. So rev-vdW-DF2 missed our pass mark (0.2 eV and 25%, with differences under 50% off and 85% right in sign). Trends between faces are barely tested. No measured case had a halogen, a precursor or a large ligand, or was on Mo or a compound."], "this_network": {"fragments": 100, "steps": {"with a saddle": 146, "with no saddle on their lowest proposed path": 6, "with an estimated top": 14, "dropped, since a fragment of theirs falls apart by itself": 5, "left out for want of a value": 8}, "layers": 15, "left_out_such_as": ["Ti(HCl)CpN* → TiCpN* + HCl*", "Ti(NH2)CpCl3* + H* → Ti(NH2)CpCl2* + HCl*", "TiCp(NH)Cl3* → Ti(HCl)CpNCl2*", "TiCp(NH)Cl2* + H* → TiCp(NH)Cl* + HCl*", "Ti(NH2)CpCl* → Ti(HCl)Cp(NH)*", "Ti(NH2)CpCl* + H* → Ti(NH2)(Cp)* + HCl*"]}, "how_steps_are_given": "Each functional's list is the reaction energy and the barrier (electronic, in eV), and log10 of the rate constant per second at 200, 300 and 400 °C. All are for the bare face, and count from reactants that lie apart, so crowding changes them. A rate is the constant times each reactant's coverage, and a landing's is for one site at its dose's pressure. The bonds and the prefactor are rev-vdW-DF2's, and the prefactor goes with the electronic barrier at 300 °C. The lists of fastest steps rank only scissions, chosen transfers and desorption, and not additions or most other reverse steps, which may be faster.", "cycle": {"simulation": "rev-vdW-DF2's at 425 °C", "outcome": "self-limited growth", "its last cycle's balance for each Ti atom, to two figures, without traces but with side reactions, which an endless supply of gas can make huge": "1.3 TiCpCl3(g) + 0.25 H2(g) + 1.2 NH3(g) → TiN(s) + 0.28 TiCl4(g) + 1.3 CpH(g) + 0.08 N2(g) + 2.7 HCl(g)", "doubt": "For its gases to leave at 425 °C, the model's crowding has to weaken their binding: TiCl4's by at least 1.1 eV. On a real face they may stay, or react in another way.", "route": "One closed route along that cycle's net flows, for one unit of TiN. Others run beside it, so its net reaction needn't be the balance.", "net": {"reaction": "TiCpCl3(g) + 1/2 H2(g) + NH3(g) → TiN(s) + CpH(g) + 3 HCl(g)", "electronic energy, and free energy at 200, 300 and 400 °C with each gas at 1 bar, in eV": {"rev-vdW-DF2": [1.88, 0.72, 0.53, 0.35], "r²SCAN+rVV10": [2.12, 0.96, 0.77, 0.59], "optB88-vdW": [1.98, 0.82, 0.64, 0.45], "RPBE": [2.17, 1.01, 0.83, 0.64]}, "agreement": "The functionals agree on the sign at 300 °C, where they differ by up to 0.30 eV, or 43% of its mean size."}, "doses": [{"dose": "TiCpCl3", "sum": "TiCpCl3(g) + 1/2 TiCpNCl* → 1/2 TiN(s) + Ti(cyclo[CCHCHCHCH])Cl3* + 1/2 CpH(g) + 1/2 HCl(g)", "steps": [{"step": "TiCpCl3(g) → TiCpCl3*", "rev-vdW-DF2": [-1.91, 0.0, 3.7, 3.7, 3.7], "r²SCAN+rVV10": [-2.55, 0.0, 3.7, 3.7, 3.7], "optB88-vdW": [-2.16, 0.0, 3.7, 3.7, 3.7], "RPBE": [-0.79, 0.0, 3.7, 3.7, 3.7]}, {"step": "TiCpCl3* → Ti(cyclo[CCHCHCHCH])Cl3* + H*", "note": "Its top is the highest of several saddles.", "rev-vdW-DF2": [-0.44, 0.46, 6.8, 7.4, 7.9], "r²SCAN+rVV10": [-0.46, 0.68, 4.4, 5.4, 6.2], "optB88-vdW": [-0.5, 0.59, 5.4, 6.2, 6.9], "RPBE": [0.69, 1.51, -4.4, -1.8, 0.0], "bonds_at_the_saddle": "C–H 1.60 Å", "log10_prefactor": 11.4}, {"step": "TiCpNCl* → TiCpN* + Cl*", "times": "1/2", "rev-vdW-DF2": [0.93, 1.19, 0.7, 2.9, 4.4], "r²SCAN+rVV10": [0.78, 1.23, 0.3, 2.5, 4.1], "optB88-vdW": [0.88, 1.16, 1.0, 3.2, 4.7], "RPBE": [0.65, 1.07, 1.9, 3.9, 5.3], "bonds_at_the_saddle": "Ti–Cl 3.58 Å", "log10_prefactor": 13.3}, {"step": "TiCpN* → TiN* + (Cp)*", "times": "1/2", "rev-vdW-DF2": [1.47, 1.58, -3.3, -0.4, 1.6], "r²SCAN+rVV10": [1.69, 1.73, -5.0, -1.8, 0.4], "optB88-vdW": [1.43, 1.55, -3.0, -0.2, 1.8], "RPBE": [1.84, 2.0, -7.8, -4.2, -1.6], "bonds_at_the_saddle": "Ti–C 3.13 Å", "log10_prefactor": 13.4}, {"step": "(Cp)* + H* → CpH*", "times": "1/2", "rev-vdW-DF2": [0.28, 0.88, 3.3, 5.0, 6.1], "r²SCAN+rVV10": [0.53, 1.11, 0.8, 2.9, 4.4], "optB88-vdW": [0.34, 1.01, 1.9, 3.8, 5.1], "RPBE": [0.14, 0.83, 3.8, 5.4, 6.5], "bonds_at_the_saddle": "C–H 1.39 Å", "log10_prefactor": 12.7}, {"step": "CpH* → CpH(g)", "times": "1/2", "rev-vdW-DF2": [0.69, 0.69, 9.7, 10.8, 11.5], "r²SCAN+rVV10": [0.83, 0.83, 8.1, 9.5, 10.4], "optB88-vdW": [0.8, 0.8, 8.5, 9.8, 10.7], "RPBE": [-0.31, 0.0, 13.0, 13.1, 13.1], "log10_prefactor": 16.8}, {"step": "TiN* → TiN(s), as at a kink, with no saddle by assumption", "times": "1/2", "reaction_energy_eV": {"rev-vdW-DF2": -4.02, "r²SCAN+rVV10": -4.18, "optB88-vdW": -3.94, "RPBE": -3.71}}, {"step": "Cl* + H* → HCl(g)", "times": "1/2", "note": "No minimum was found for HCl*, whose pieces stand for it.", "rev-vdW-DF2": [1.44, 1.44, -0.1, 2.5, 4.3], "r²SCAN+rVV10": [1.84, 1.84, -4.4, -1.0, 1.3], "optB88-vdW": [1.62, 1.62, -2.1, 0.9, 3.0], "RPBE": [1.11, 1.11, 3.4, 5.4, 6.8], "log10_prefactor": 15.2}]}, {"dose": "H2", "sum": "1/2 TiCpNCl* + 1/2 H2(g) → 1/2 TiN(s) + 1/2 CpH(g) + 1/2 HCl(g)", "steps": [{"step": "TiCpNCl* → TiCpN* + Cl*", "times": "1/2", "values": "as above"}, {"step": "TiCpN* → TiN* + (Cp)*", "times": "1/2", "values": "as above"}, {"step": "H2(g) → H2*", "times": "1/2", "rev-vdW-DF2": [-0.12, 0.0, 5.6, 5.6, 5.6], "r²SCAN+rVV10": [-0.17, 0.0, 5.8, 5.7, 5.7], "optB88-vdW": [-0.13, 0.0, 5.7, 5.7, 5.7], "RPBE": [0.07, 0.07, 3.5, 3.9, 4.2]}, {"step": "H2* → 2 H*", "times": "1/2", "rev-vdW-DF2": [0.61, 0.89, 2.6, 4.2, 5.2], "r²SCAN+rVV10": [0.36, 0.85, 3.1, 4.5, 5.5], "optB88-vdW": [0.51, 0.94, 2.0, 3.7, 4.8], "RPBE": [0.54, 0.94, 2.1, 3.7, 4.8], "bonds_at_the_saddle": "H–H 1.19 Å", "log10_prefactor": 11.9}, {"step": "(Cp)* + H* → CpH*", "times": "1/2", "values": "as above"}, {"step": "CpH* → CpH(g)", "times": "1/2", "values": "as above"}, {"step": "TiN* → TiN(s), as at a kink, with no saddle by assumption", "times": "1/2", "values": "as above"}, {"step": "Cl* + H* → HCl(g)", "times": "1/2", "values": "as above"}]}, {"dose": "NH3", "sum": "Ti(cyclo[CCHCHCHCH])Cl3* + NH3(g) → TiCpNCl* + 2 HCl(g)", "steps": [{"step": "NH3(g) → NH3*", "rev-vdW-DF2": [-0.86, 0.0, 5.3, 5.2, 5.2], "r²SCAN+rVV10": [-0.93, 0.0, 5.3, 5.2, 5.2], "optB88-vdW": [-0.89, 0.0, 5.3, 5.2, 5.2], "RPBE": [-0.37, 0.0, 5.3, 5.2, 5.2]}, {"step": "NH3* → NH2* + H*", "rev-vdW-DF2": [0.78, 1.06, 2.4, 4.1, 5.2], "r²SCAN+rVV10": [0.55, 1.03, 2.7, 4.3, 5.4], "optB88-vdW": [0.64, 1.08, 2.1, 3.8, 5.0], "RPBE": [0.67, 1.1, 1.9, 3.7, 4.9], "bonds_at_the_saddle": "N–H 1.51 Å", "log10_prefactor": 13.3}, {"step": "Ti(cyclo[CCHCHCHCH])Cl3* + H* → TiCpCl3*", "note": "Its top is the highest of several saddles.", "rev-vdW-DF2": [0.44, 0.9, 2.2, 3.9, 5.2], "r²SCAN+rVV10": [0.46, 1.15, -0.5, 1.7, 3.3], "optB88-vdW": [0.5, 1.09, 0.1, 2.2, 3.7], "RPBE": [-0.69, 0.82, 3.0, 4.6, 5.8], "bonds_at_the_saddle": "C–H 1.60 Å", "log10_prefactor": 11.8}, {"step": "TiCpCl3* → TiCpCl2* + Cl*", "note": "Its top is the highest of several saddles.", "rev-vdW-DF2": [-0.96, 0.02, 10.7, 10.8, 10.8], "r²SCAN+rVV10": [-0.8, 0.26, 8.2, 8.7, 9.0], "optB88-vdW": [-0.9, 0.06, 10.3, 10.4, 10.5], "RPBE": [-0.31, 0.82, 2.2, 3.7, 4.8], "bonds_at_the_saddle": "Ti–Cl 3.81 Å", "log10_prefactor": 10.9}, {"step": "TiCpCl2* + NH2* → Ti(NH2)CpCl2*", "rev-vdW-DF2": [-0.41, 0.38, 7.3, 8.1, 8.6], "r²SCAN+rVV10": [-0.41, 0.41, 6.9, 7.7, 8.3], "optB88-vdW": [-0.4, 0.38, 7.3, 8.0, 8.5], "RPBE": [-0.16, 0.61, 4.8, 6.0, 6.8], "bonds_at_the_saddle": "Ti–N 2.94 Å", "log10_prefactor": 11.4}, {"step": "Ti(NH2)CpCl2* → Ti(NH2)CpCl* + Cl*", "rev-vdW-DF2": [-0.17, 0.15, 11.1, 11.4, 11.6], "r²SCAN+rVV10": [-0.21, 0.15, 11.2, 11.4, 11.6], "optB88-vdW": [-0.18, 0.15, 11.2, 11.5, 11.6], "RPBE": [-0.43, 0.12, 11.4, 11.7, 11.8], "bonds_at_the_saddle": "Ti–Cl 3.28 Å", "log10_prefactor": 12.7}, {"step": "Ti(NH2)CpCl* → TiCp(NH)Cl* + H*", "rev-vdW-DF2": [0.52, 1.02, 3.2, 4.8, 6.0], "r²SCAN+rVV10": [0.36, 1.06, 2.7, 4.5, 5.7], "optB88-vdW": [0.42, 1.09, 2.5, 4.3, 5.5], "RPBE": [0.42, 1.09, 2.5, 4.2, 5.5], "bonds_at_the_saddle": "N–H 1.39 Å", "log10_prefactor": 13.8}, {"step": "TiCp(NH)Cl* → TiCpNCl* + H*", "rev-vdW-DF2": [1.0, 1.48, -1.8, 0.7, 2.5], "r²SCAN+rVV10": [0.83, 1.51, -2.1, 0.5, 2.3], "optB88-vdW": [0.88, 1.54, -2.4, 0.2, 2.1], "RPBE": [0.9, 1.56, -2.7, 0.0, 1.9], "bonds_at_the_saddle": "N–H 1.39 Å", "log10_prefactor": 13.8}, {"step": "Cl* + H* → HCl(g)", "times": "2", "values": "as above"}]}]}, "competing_reactions": {"fastest_steps_of_each_reactant_and_ligand": {"TiCpCl3*": [{"step": "TiCpCl3* + H* → TiCl3* + CpH*", "note": "Its top is the highest of several saddles.", "rev-vdW-DF2": [-0.16, 0.05, 11.6, 11.6, 11.7], "r²SCAN+rVV10": [0.2, 0.44, 7.4, 8.2, 8.8], "optB88-vdW": [-0.08, 0.16, 10.4, 10.7, 10.9], "RPBE": [0.54, 0.71, 4.6, 5.9, 6.8], "bonds_at_the_saddle": "Ti–C 2.43 Å, C–H 1.42 Å", "log10_prefactor": 12.1}, {"step": "TiCpCl3* → TiCpCl2* + Cl*", "values": "as above"}, {"step": "TiCpCl3* → Ti(cyclo[CCHCHCHCH])Cl3* + H*", "values": "as above"}, {"step": "TiCpCl3* → TiCpCl3(g)", "rev-vdW-DF2": [1.91, 1.91, -2.6, 0.8, 3.1], "r²SCAN+rVV10": [2.55, 2.55, -9.5, -4.9, -1.7], "optB88-vdW": [2.16, 2.16, -5.3, -1.4, 1.2], "RPBE": [0.79, 0.79, 9.3, 10.6, 11.5], "log10_prefactor": 17.6}], "H2*": [{"step": "H2* → H2(g)", "rev-vdW-DF2": [0.12, 0.12, 13.0, 13.1, 13.1], "r²SCAN+rVV10": [0.17, 0.17, 12.6, 12.7, 12.8], "optB88-vdW": [0.13, 0.13, 13.0, 13.1, 13.1], "RPBE": [-0.07, 0.0, 13.0, 13.1, 13.1], "log10_prefactor": 14.1}, {"step": "H2* → 2 H*", "values": "as above"}, {"step": "H2* + Cl* → Cl* + 2 H*", "note": "No minimum was found for HCl*, whose pieces stand for it.", "rev-vdW-DF2": [0.61, 1.78, -5.9, -2.7, -0.4], "r²SCAN+rVV10": [0.36, 1.87, -6.8, -3.5, -1.1], "optB88-vdW": [0.51, 1.81, -6.3, -3.0, -0.7], "RPBE": [0.54, 1.78, -5.9, -2.7, -0.4], "bonds_at_the_saddle": "H–H 3.76 Å, H–Cl 1.30 Å", "log10_prefactor": 13.0}], "NH3*": [{"step": "NH3* + NH* → 2 NH2*", "rev-vdW-DF2": [-0.42, 0.0, 13.0, 13.1, 13.1], "r²SCAN+rVV10": [-0.51, 0.0, 13.0, 13.1, 13.1], "optB88-vdW": [-0.43, 0.0, 13.0, 13.1, 13.1], "RPBE": [-0.42, 0.04, 12.9, 12.7, 12.5], "bonds_at_the_saddle": "N–H 1.29 Å, N–H 1.34 Å", "log10_prefactor": 13.1}, {"step": "NH3* + N* → NH2* + NH*", "rev-vdW-DF2": [-0.68, 0.15, 11.6, 11.6, 11.6], "r²SCAN+rVV10": [-0.97, 0.11, 12.0, 12.0, 11.9], "optB88-vdW": [-0.91, 0.16, 11.4, 11.5, 11.5], "RPBE": [-1.06, 0.24, 10.6, 10.8, 11.0], "bonds_at_the_saddle": "N–H 1.23 Å, N–H 1.40 Å", "log10_prefactor": 12.9}, {"step": "NH3* → NH3(g)", "rev-vdW-DF2": [0.86, 0.86, 7.0, 8.4, 9.3], "r²SCAN+rVV10": [0.93, 0.93, 6.2, 7.7, 8.8], "optB88-vdW": [0.89, 0.89, 6.7, 8.1, 9.1], "RPBE": [0.37, 0.37, 12.2, 12.7, 13.0], "log10_prefactor": 15.9}, {"step": "NH3* → NH2* + H*", "values": "as above"}], "(Cp)*": [{"step": "(Cp)* → cyclo[CCHCHCHCH]* + H*", "rev-vdW-DF2": [1.65, 2.11, -9.1, -5.4, -2.8], "r²SCAN+rVV10": [1.47, 2.15, -9.5, -5.7, -3.1], "optB88-vdW": [1.56, 2.19, -9.9, -6.1, -3.4], "RPBE": [1.68, 2.21, -10.1, -6.2, -3.5], "bonds_at_the_saddle": "C–H 1.62 Å", "log10_prefactor": 13.2}, {"step": "(Cp)* → CHCHCHCHCH*", "rev-vdW-DF2": [2.23, 2.43, -12.8, -8.4, -5.3], "r²SCAN+rVV10": [2.11, 2.42, -12.7, -8.3, -5.3], "optB88-vdW": [2.08, 2.4, -12.5, -8.2, -5.1], "RPBE": [2.05, 2.6, -14.6, -9.9, -6.6], "bonds_at_the_saddle": "C–C 2.18 Å", "log10_prefactor": 13.0}]}, "the_precursor_alone": {"about": "One dose and purge of the precursor on the clean face at 400 °C, in rev-vdW-DF2's simulation.", "gases_given_off_less_taken_up_per_nm2": {"TiCpCl3(g)": -1.9, "CpH(g)": 0.4, "HCl(g)": 0.21, "H2(g)": 0.19}, "left_on_each_nm2": {"Ti(cyclo[CCHCHCHCH])Cl3*": 0.99, "TiCpCl2*": 0.48, "TiCl4*": 0.4, "TiCpCl*": 0.071}, "one_of_its_routes": "TiCpCl3(g) → 1/2 Ti(cyclo[CCHCHCHCH])Cl3* + 1/2 TiCpCl2* + 1/2 HCl(g)", "steps": [{"step": "TiCpCl3(g) → TiCpCl3*", "values": "as above"}, {"step": "TiCpCl3* → TiCpCl2* + Cl*", "times": "1/2", "values": "as above"}, {"step": "TiCpCl3* → Ti(cyclo[CCHCHCHCH])Cl3* + H*", "times": "1/2", "values": "as above"}, {"step": "Cl* + H* → HCl(g)", "times": "1/2", "values": "as above"}]}, "by_thermodynamics": {"about": "Each reactant's most favourable overall reaction by itself or with the film, whatever its rate, among the calculated solids and this network's gases, by rev-vdW-DF2's free energy at 300 °C.", "TiCpCl3": {"reaction": "TiCpCl3(g) → 1/4 TiC(s) + 7/2 C(s) + 3/4 TiCl4(g) + 5/4 CH4(g)", "electronic energy, and free energy at 200, 300 and 400 °C with each gas at 1 bar, in eV": {"rev-vdW-DF2": [-1.52, -2.09, -2.19, -2.29], "r²SCAN+rVV10": [-1.51, -2.09, -2.19, -2.29], "optB88-vdW": [-1.55, -2.13, -2.23, -2.32], "RPBE": [-1.19, -1.77, -1.87, -1.96]}, "agreement": "The functionals agree on the sign at 300 °C, where they differ by up to 0.36 eV, or 17% of its mean size."}, "H2": "none", "NH3": {"reaction": "NH3(g) → 3/2 H2(g) + 1/2 N2(g)", "electronic energy, and free energy at 200, 300 and 400 °C with each gas at 1 bar, in eV": {"rev-vdW-DF2": [0.84, -0.01, -0.12, -0.24], "r²SCAN+rVV10": [0.99, 0.14, 0.03, -0.09], "optB88-vdW": [0.77, -0.08, -0.19, -0.31], "RPBE": [0.8, -0.05, -0.16, -0.28]}, "agreement": "The functionals disagree on the sign at 300 °C, where they differ by up to 0.22 eV, or 176% of its mean size."}}, "decomposition_in_the_gas": {"method": "Single points in Gaussian bases in our DFT code, on PBE0-D3(BJ) structures, for the single steps that a search with the learned potential OrbMol-v2 found likeliest. Saddles have transition-state theory's rates, and bonds that break without one a ceiling, from rejoining at every collision. The rates are for 10 Pa of the vapour in 100 Pa of N2, and are forward ones alone, so less is lost where the products rejoin. Surfaces, chains and routes of several steps aren't counted, and can be far faster. Against 5 measured rates of silanes' and aluminium alkyls' eliminations at high pressure, the rates were off by a mean factor of 18.1 in ωB97M-V, 19.8 in PBE0-D3(BJ) and 86.0 in r²SCAN-D4. As free-energy barriers, in ωB97M-V, 8 differences between them of over 0.2 eV (0.68 on average) were 29% off, and 100% had the right sign. So ωB97M-V missed our pass mark (tenfold, with differences under 50% off and 85% right in sign). No transition metal's rate was checked, nor the slowing at low pressure. These rates aren't in the simulation.", "TiCpCl3": {"fastest_at_400_°C": "TiCpCl3 → TiCl3 + Cp", "doubts": ["Some of these results are doubtful; see the notes after them."], "log10 of a ceiling on the calculated channels' forward rate per second at 200, 300 and 400 °C": {"ωB97M-V": [-12.3, -6.8, -3.0], "PBE0-D3(BJ)": [-13.6, -7.9, -3.9], "r²SCAN-D4": [-15.0, -9.1, -4.9], "ωB97M(2)": [-17.0, -10.7, -6.3], "CCSD(T)": [-16.8, -10.5, -6.1]}, "notes_on_the_results": {"doubts": ["ωB97M-V's energy of TiCpCl3 → TiCl3 + Cp is 40 kJ/mol below CCSD(T)'s 346 (both electronic), so the main value is unsure."]}}, "H2": {"fastest_at_400_°C": "H2 → 2 H", "log10 of a ceiling on the calculated channels' forward rate per second at 200, 300 and 400 °C": {"ωB97M-V": [-39.8, -31.6, -25.8], "PBE0-D3(BJ)": [-38.0, -30.1, -24.5], "r²SCAN-D4": [-39.4, -31.3, -25.6], "ωB97M(2)": [-39.8, -31.6, -25.8], "CCSD(T)": [-40.2, -31.9, -26.1]}}, "NH3": {"fastest_at_400_°C": "NH3 → NH2 + H", "log10 of a ceiling on the calculated channels' forward rate per second at 200, 300 and 400 °C": {"ωB97M-V": [-38.2, -29.6, -23.6], "PBE0-D3(BJ)": [-36.8, -28.6, -22.7], "r²SCAN-D4": [-36.3, -28.1, -22.3], "ωB97M(2)": [-38.4, -29.8, -23.8], "CCSD(T)": [-37.9, -29.4, -23.5]}}}}, "simulated_growth": {"about": "Simulated every 25 °C. Growth is the metal's atoms a nm² in the last cycle, and counts from 0.15. It's unlimited, as in chemical vapour deposition, if it's over 30 or if a dose of the precursor by itself still deposits over a quarter as much after 200 to 1,900 s of it, on the shared steps, which lack any traps or routes that this cycle's add. That deposit may then still be changing, by tenfold or more. What one reactant deposits otherwise is named at about that share, and etching is a net loss of the metal. Such rates assume an endless supply of gas. Self-limited growth needn't be saturated, since the cycle may clear the residues that stop a reactant by itself. A window is where growth is self-limited, the metal's share of the deposit is within 9 at.% of the film's, the precursor doesn't go on depositing with its residues, and no foreign solid is named. One is named only if it's favoured at the end of every dose (in unlimited growth, of the precursor's), among the elements and the incomplete set of compounds, nearly all binary, that were calculated. The face also has to hold over one atom a nm² of each of its foreign elements, even if only in whole ligands, so a solid may be favoured within a window too. Of several, the one that gains most for each of its atoms is named, though another may be more stable. All four functionals put every checked deposition from a halide, a carbonyl or RuO4 too far uphill, by about half of its enthalpy's mean size, so a lack of growth, or etching, may be false even where they agree.", "doubt": "On a nitride the model has only some of the states through which a real cycle may run, and the metal has to lose its halogens and organic ligands before it joins the film. That can decide the outcome, so a lack of growth may be false. The precursor's carbon has no sink in the model's main runs, so any that stays shuts the face, and limits the growth by assumption. A lack of deposition by the precursor alone, or a window's upper end, is therefore no sign that it's stable. In the other limit, if its carbon can also become graphite with no barrier, which may be too easy, the precursor alone still stops up to 650 °C in rev-vdW-DF2. Other residues, or fragments that don't reach bare C, can still shut the face, so that is no sign of stability either.", "rev-vdW-DF2": {"outcomes": {"50 to 400 °C": "no growth of TiN", "425 to 650 °C": "self-limited growth"}, "°C": [100, 150, 200, 250, 300, 350, 400], "Ti in a cycle": [0, 0, 0, 0, 0, 0.011, 0.12], "N in a cycle": [0, 0, 0, 0, 0, 0.011, 0.12], "Ti from the precursor alone, with no sink for its carbon": [0, 0, 0, 0, 0, 0, 0], "Ti from the precursor alone, if its residues can form solids, and its carbon graphite, with no barrier": [0, 0, 0, 0, 0, 0, 0], "C left in broken ligands by its first dose": [7.7, 7.6, 7.3, 7.1, 6.4, 5.3, 5.0], "at_400_°C_where_the_cycles_give_no_growth": {"left_on_each_nm2": {"TiCpNCl*": 1.2, "TiCl4*": 0.61, "TiCp(NH)Cl*": 0.38}, "most_limiting_step": "Cl* + H* → HCl(g), in the dose and purge of NH3. Its barrier on the bare face is 1.44 eV. Made ten times faster both ways, it raises the growth a few cycles later from 0.12 to 0.34, the most of 7 tried that pile up no residue. Over the last 20 of 200 more cycles the mean growth is 0.34 with that haste, and 0.12 without."}}, "r²SCAN+rVV10": {"outcomes": {"50 to 450 °C": "no growth of TiN", "475 to 650 °C": "self-limited growth"}, "°C": [100, 150, 200, 250, 300, 350, 400], "Ti in a cycle": [0, 0, 0, 0, 0, 0, 0.021], "N in a cycle": [0, 0, 0, 0, 0, 0, 0.021], "Ti from the precursor alone, with no sink for its carbon": [0, 0, 0, 0, 0, 0, 0], "Ti from the precursor alone, if its residues can form solids, and its carbon graphite, with no barrier": [0, 0, 0, 0, 0, 0, 0], "still_changing_in_the_last_cycle": "350 °C", "C left in broken ligands by its first dose": [8.2, 7.4, 6.0, 7.3, 7.2, 6.5, 6.6], "at_400_°C_where_the_cycles_give_no_growth": {"left_on_each_nm2": {"TiCpNCl*": 1.7, "TiCl4*": 0.63, "Cl*": 0.1, "TiCpNCl2*": 0.083}, "most_limiting_step": "None was confirmed. Making NH2* + H* → NH3* ten times faster both ways raises the growth a few cycles later from 0.021 to 0.032, the most of 19 tried that pile up no residue, but that gain fades. Over the last 20 of 200 more cycles the mean growth is 0.031 with that haste, and 0.022 without. No other step was followed so long."}}, "optB88-vdW": {"outcomes": {"50 to 375 °C": "no growth of TiN", "400 °C": "no growth of TiN, with solid C favoured", "425 to 450 °C": "self-limited growth, with solid C favoured", "475 to 650 °C": "self-limited growth"}, "°C": [100, 150, 200, 250, 300, 350, 400], "Ti in a cycle": [0, 0, 0, 0, 0, 0.0076, 0.077], "N in a cycle": [0, 0, 0, 0, 0, 0.0076, 0.077], "Ti from the precursor alone, with no sink for its carbon": [0, 0, 0, 0, 0, 0, 0], "Ti from the precursor alone, if its residues can form solids, and its carbon graphite, with no barrier": [0, 0, 0, 0, 0, 0, 0], "C left in broken ligands by its first dose": [6.5, 7.4, 7.3, 6.9, 5.6, 4.9, 5.4], "at_400_°C_where_the_cycles_give_no_growth": {"left_on_each_nm2": {"TiCpNCl*": 2.1, "TiCpNCl2*": 0.11, "Cl*": 0.1, "TiCl4*": 0.076}, "most_limiting_step": "Cl* + H* → HCl(g), in the dose and purge of NH3. Its barrier on the bare face is 1.62 eV. Made ten times faster both ways, it raises the growth a few cycles later from 0.077 to 0.21, the most of 17 tried that pile up no residue. Over the last 20 of 200 more cycles the mean growth is 0.21 with that haste, and 0.077 without."}}, "RPBE": {"outcomes": {"50 to 325 °C": "no growth of TiN", "350 °C": "no growth of TiN, with solid C favoured", "375 to 650 °C": "no growth of TiN"}, "°C": [100, 150, 200, 250, 300, 350, 400], "Ti in a cycle": [0, 0, 0, 0, 0, 0, 0], "N in a cycle": [0, 0, 0, 0, 0, 0, 0], "Ti from the precursor alone, with no sink for its carbon": [0, 0, 0, 0, 0, 0, 0], "Ti from the precursor alone, if its residues can form solids, and its carbon graphite, with no barrier": [0, 0, 0, 0, 0, 0, 0], "C left in broken ligands by its first dose": [0, 0, 0, 0, 0, 0, 0], "at_400_°C_where_the_cycles_give_no_growth": {"left_on_each_nm2": {}, "most_limiting_step": "None was found within a few cycles, but making TiCpCl3* → TiCpCl2* + Cl* ten times faster both ways helps later. Over the last 20 of 200 more cycles the mean growth is 0.015 with that haste, and 0.0036 without. No other step was followed so long."}}, "rev-vdW-DF2, if every adsorbate crowds every other": {"50 to 325 °C": "no growth of TiN", "350 to 400 °C": "no growth of TiN, with solid C favoured", "425 to 500 °C": "self-limited growth, with solid C favoured", "525 to 650 °C": "self-limited growth"}, "rev-vdW-DF2, if a metal atom can join or leave the film with one halogen, as at a kink": {"50 to 400 °C": "no growth of TiN", "425 to 650 °C": "self-limited growth"}}, "one_simulated_cycle": {"about": "Cycle 39 of rev-vdW-DF2's simulation at 425 °C, on each nm². Only the largest amounts are given.", "doses": [{"dose": "TiCpCl3", "gases_given_off_less_taken_up": {"TiCpCl3(g)": -0.43, "HCl(g)": 0.17, "TiCl4(g)": 0.083, "CpH(g)": 0.049, "H2(g)": 0.043}, "left_after_its_purge": {"TiCl4*": 0.91, "TiCpNCl*": 0.67, "Ti(cyclo[CCHCHCHCH])Cl3*": 0.42, "TiCp(NH)Cl*": 0.14}, "change_in_solids": {"TiN(s)": 0.086}}, {"dose": "H2", "gases_given_off_less_taken_up": {"CpH(g)": 0.33, "H2(g)": -0.29, "HCl(g)": 0.056, "TiCpCl3(g)": 0.043}, "left_after_its_purge": {"TiCl4*": 1.0, "TiCpNCl*": 0.47, "Ti(cyclo[CCHCHCHCH])Cl3*": 0.24, "TiCp(NH)Cl*": 0.16}, "change_in_solids": {"TiN(s)": 0.18}}, {"dose": "NH3", "gases_given_off_less_taken_up": {"HCl(g)": 0.58, "NH3(g)": -0.35, "H2(g)": 0.17, "N2(g)": 0.024, "CpH(g)": 0.0055}, "left_after_its_purge": {"TiCl4*": 1.0, "TiCpNCl*": 0.86}, "change_in_solids": {"TiN(s)": 0.027}}]}, "simulated_window_up_to_400_°C": {"rev-vdW-DF2": "none", "r²SCAN+rVV10": "none", "optB88-vdW": "none", "RPBE": "none", "agreement": "No functional has one.", "rev-vdW-DF2, if every adsorbate crowds every other": "none", "rev-vdW-DF2, if the steps whose tops weren't found have no barrier": "none", "rev-vdW-DF2, if a metal atom can join or leave the film with one halogen, as at a kink": "none", "solids_within_a_cycle": "At 425 °C rev-vdW-DF2 favours solid C after TiCpCl3, by 0.56 eV an atom; and C after H2, by 0.07 eV an atom. The model keeps such atoms on top, for another dose to remove, so a real film may be less pure, or that solid."}}